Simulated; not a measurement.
{"formula": "RbBiSiS4", "space_group": "P2_1/c", "property": "infrared spectrum", "method": {"name": "r²SCAN+rVV10, from the harmonic vibrations at Γ and the Born charges, with the response to a field in r²SCAN", "program": "dft", "known_error": "In our tests of r²SCAN on 200 measured infrared and Raman lines of 41 crystals, half of the frequencies were within 1.6% and nine in ten within 7%, soft ones worst, but no intensity was compared with a measurement."}, "notes": ["By symmetry, the optical modes are 21Ag + 21Bg, seen in Raman spectra alone; and 20Au + 19Bu, seen in infrared spectra alone.", "Only a few kinds of bond are examined in naming a mode's motion, so it may also stretch others.", "The lines are at their harmonic, transverse frequencies. Stability away from Γ wasn't calculated. Intensities are areas, averaged over directions and for a mole of the formula as it's written. A relative one has the largest as 100, and is null where symmetry forbids the line. Brackets give the direction of the field that is absorbed. Only the main shares of the kinetic energy are given.", "The values leave out spin–orbit coupling.", "The remaining notes are on the crystal's structure and ground state.", "Without spin–orbit coupling, the gap in r²SCAN+rVV10 of a compound of Pb, Bi or Po can be far wider than the real one, as it is in PbTe and Bi₂Te₃.", "With spin–orbit coupling a gap in r²SCAN+rVV10 is usually too narrow, so it needn't be nearer the real one than the gap without."], "structure": {"cell": {"a": 6.47, "b": 6.731, "c": 17.745, "beta": 108.33}, "sites": [["Rb", "4e", 0.219, 0.2534, 0.4655], ["Bi", "4e", 0.2617, 0.2051, 0.2226], ["Si", "4e", 0.2971, 0.7304, 0.8412], ["S", "4e", 0.0944, 0.7555, 0.414], ["S", "4e", 0.0978, 0.685, 0.7205], ["S", "4e", 0.4775, 0.5065, 0.1351], ["S", "4e", 0.4914, 0.509, 0.3557]], "relaxed_in": "r²SCAN+rVV10", "starting_structure": "a measured one from the Crystallography Open Database"}, "values": {"infrared_active_lines": 39, "strongest_line_cm-1": 554, "its_intensity_km_per_mol": 532, "total_intensity_km_per_mol": 2945, "highest_polar_longitudinal_frequency_cm-1": 579, "lines": [{"frequency_cm-1": 22, "symmetry": "Ag", "relative_intensity": null, "raman_active": true, "kinetic_energy": "Bi 71%, S 20%"}, {"frequency_cm-1": 25, "symmetry": "Bg", "relative_intensity": null, "raman_active": true, "kinetic_energy": "Bi 66%, S 27%"}, {"frequency_cm-1": 44, "symmetry": "Bg", "relative_intensity": null, "raman_active": true, "kinetic_energy": "Bi 67%, S 27%"}, {"frequency_cm-1": 45, "symmetry": "Au (∥ b)", "relative_intensity": 6, "raman_active": false, "kinetic_energy": "Rb 74%"}, {"frequency_cm-1": 46, "symmetry": "Au (∥ b)", "relative_intensity": 10, "raman_active": false, "kinetic_energy": "Bi 59%, Rb 32%"}, {"frequency_cm-1": 48, "symmetry": "Bu (⊥ b)", "relative_intensity": 0, "raman_active": false, "kinetic_energy": "Rb 83%"}, {"frequency_cm-1": 49, "symmetry": "Ag", "relative_intensity": null, "raman_active": true, "kinetic_energy": "Bi 76%, Rb 18%"}, {"frequency_cm-1": 51, "symmetry": "Bu (⊥ b)", "relative_intensity": 5, "raman_active": false, "kinetic_energy": "Rb 48%, Bi 44%"}, {"frequency_cm-1": 52, "symmetry": "Ag", "relative_intensity": null, "raman_active": true, "kinetic_energy": "Rb 54%, Bi 21%, S 20%"}, {"frequency_cm-1": 53, "symmetry": "Au (∥ b)", "relative_intensity": 4, "raman_active": false, "kinetic_energy": "Bi 74%, Rb 19%"}, {"frequency_cm-1": 55, "symmetry": "Bg", "relative_intensity": null, "raman_active": true, "kinetic_energy": "Bi 57%, Rb 31%"}, {"frequency_cm-1": 58, "symmetry": "Bg", "relative_intensity": null, "raman_active": true, "kinetic_energy": "Rb 80%, Bi 15%"}, {"frequency_cm-1": 60, "symmetry": "Ag", "relative_intensity": null, "raman_active": true, "kinetic_energy": "Rb 57%, Bi 25%"}, {"frequency_cm-1": 62, "symmetry": "Bu (⊥ b)", "relative_intensity": 8, "raman_active": false, "kinetic_energy": "Bi 56%, Rb 32%"}, {"frequency_cm-1": 65, "symmetry": "Bg", "relative_intensity": null, "raman_active": true, "kinetic_energy": "Rb 76%"}, {"frequency_cm-1": 67, "symmetry": "Au (∥ b)", "relative_intensity": 0, "raman_active": false, "kinetic_energy": "Bi 69%, Rb 17%"}, {"frequency_cm-1": 68, "symmetry": "Ag", "relative_intensity": null, "raman_active": true, "kinetic_energy": "Bi 69%"}, {"frequency_cm-1": 74, "symmetry": "Ag", "relative_intensity": null, "raman_active": true, "kinetic_energy": "S 44%, Rb 41%", "motion": "stretches Bi–S"}, {"frequency_cm-1": 77, "symmetry": "Au (∥ b)", "relative_intensity": 47, "raman_active": false, "kinetic_energy": "S 50%, Rb 33%", "motion": "stretches Bi–S"}, {"frequency_cm-1": 80, "symmetry": "Ag", "relative_intensity": null, "raman_active": true, "kinetic_energy": "Rb 90%"}, {"frequency_cm-1": 85, "symmetry": "Bg", "relative_intensity": null, "raman_active": true, "kinetic_energy": "Rb 95%"}, {"frequency_cm-1": 94, "symmetry": "Bu (⊥ b)", "relative_intensity": 5, "raman_active": false, "kinetic_energy": "Rb 73%, Bi 20%"}, {"frequency_cm-1": 96, "symmetry": "Au (∥ b)", "relative_intensity": 5, "raman_active": false, "kinetic_energy": "Rb 84%"}, {"frequency_cm-1": 106, "symmetry": "Bg", "relative_intensity": null, "raman_active": true, "kinetic_energy": "S 73%", "motion": "shifts SiS₄ groups"}, {"frequency_cm-1": 107, "symmetry": "Bu (⊥ b)", "relative_intensity": 5, "raman_active": false, "kinetic_energy": "S 65%, Rb 16%, Si 16%", "motion": "shifts SiS₄ groups"}, {"frequency_cm-1": 109, "symmetry": "Bg", "relative_intensity": null, "raman_active": true, "kinetic_energy": "S 68%, Bi 24%", "motion": "stretches Bi–S"}, {"frequency_cm-1": 110, "symmetry": "Bu (⊥ b)", "relative_intensity": 61, "raman_active": false, "kinetic_energy": "S 70%, Bi 23%", "motion": "stretches Bi–S"}, {"frequency_cm-1": 112, "symmetry": "Ag", "relative_intensity": null, "raman_active": true, "kinetic_energy": "S 83%"}, {"frequency_cm-1": 114, "symmetry": "Au (∥ b)", "relative_intensity": 2, "raman_active": false, "kinetic_energy": "S 78%, Rb 15%", "motion": "turns SiS₄ groups"}, {"frequency_cm-1": 123, "symmetry": "Bu (⊥ b)", "relative_intensity": 35, "raman_active": false, "kinetic_energy": "S 67%, Bi 20%"}, {"frequency_cm-1": 126, "symmetry": "Au (∥ b)", "relative_intensity": 0, "raman_active": false, "kinetic_energy": "S 81%"}, {"frequency_cm-1": 128, "symmetry": "Bg", "relative_intensity": null, "raman_active": true, "kinetic_energy": "S 76%, Bi 15%", "motion": "stretches Bi–S"}, {"frequency_cm-1": 128, "symmetry": "Ag", "relative_intensity": null, "raman_active": true, "kinetic_energy": "S 78%"}, {"frequency_cm-1": 139, "symmetry": "Ag", "relative_intensity": null, "raman_active": true, "kinetic_energy": "S 92%", "motion": "turns SiS₄ groups"}, {"frequency_cm-1": 141, "symmetry": "Au (∥ b)", "relative_intensity": 0, "raman_active": false, "kinetic_energy": "S 92%", "motion": "turns SiS₄ groups"}, {"frequency_cm-1": 141, "symmetry": "Bu (⊥ b)", "relative_intensity": 3, "raman_active": false, "kinetic_energy": "S 82%", "motion": "turns SiS₄ groups"}, {"frequency_cm-1": 142, "symmetry": "Bg", "relative_intensity": null, "raman_active": true, "kinetic_energy": "S 87%", "motion": "turns SiS₄ groups"}, {"frequency_cm-1": 146, "symmetry": "Bu (⊥ b)", "relative_intensity": 21, "raman_active": false, "kinetic_energy": "S 65%, Si 18%, Bi 17%"}, {"frequency_cm-1": 149, "symmetry": "Ag", "relative_intensity": null, "raman_active": true, "kinetic_energy": "S 74%, Si 19%"}, {"frequency_cm-1": 149, "symmetry": "Au (∥ b)", "relative_intensity": 4, "raman_active": false, "kinetic_energy": "S 74%, Si 20%", "motion": "shifts SiS₄ groups"}, {"frequency_cm-1": 155, "symmetry": "Ag", "relative_intensity": null, "raman_active": true, "kinetic_energy": "S 92%", "motion": "turns SiS₄ groups"}, {"frequency_cm-1": 156, "symmetry": "Au (∥ b)", "relative_intensity": 3, "raman_active": false, "kinetic_energy": "S 93%", "motion": "turns SiS₄ groups"}, {"frequency_cm-1": 156, "symmetry": "Bg", "relative_intensity": null, "raman_active": true, "kinetic_energy": "S 50%, Si 26%, Bi 23%"}, {"frequency_cm-1": 174, "symmetry": "Bu (⊥ b)", "relative_intensity": 4, "raman_active": false, "kinetic_energy": "S 99%", "motion": "bends SiS₄ groups"}, {"frequency_cm-1": 177, "symmetry": "Bg", "relative_intensity": null, "raman_active": true, "kinetic_energy": "S 95%", "motion": "bends SiS₄ groups"}, {"frequency_cm-1": 187, "symmetry": "Au (∥ b)", "relative_intensity": 0, "raman_active": false, "kinetic_energy": "S 92%", "motion": "bends SiS₄ groups"}, {"frequency_cm-1": 188, "symmetry": "Ag", "relative_intensity": null, "raman_active": true, "kinetic_energy": "S 91%", "motion": "bends SiS₄ groups"}, {"frequency_cm-1": 206, "symmetry": "Bg", "relative_intensity": null, "raman_active": true, "kinetic_energy": "S 98%", "motion": "turns SiS₄ groups"}, {"frequency_cm-1": 207, "symmetry": "Bu (⊥ b)", "relative_intensity": 0, "raman_active": false, "kinetic_energy": "S 99%", "motion": "turns SiS₄ groups"}, {"frequency_cm-1": 221, "symmetry": "Au (∥ b)", "relative_intensity": 6, "raman_active": false, "kinetic_energy": "S 87%", "motion": "bends SiS₄ groups"}, {"frequency_cm-1": 221, "symmetry": "Ag", "relative_intensity": null, "raman_active": true, "kinetic_energy": "S 87%", "motion": "bends SiS₄ groups"}, {"frequency_cm-1": 229, "symmetry": "Bu (⊥ b)", "relative_intensity": 0, "raman_active": false, "kinetic_energy": "S 88%", "motion": "bends SiS₄ groups"}, {"frequency_cm-1": 229, "symmetry": "Bg", "relative_intensity": null, "raman_active": true, "kinetic_energy": "S 88%", "motion": "bends SiS₄ groups"}, {"frequency_cm-1": 248, "symmetry": "Ag", "relative_intensity": null, "raman_active": true, "kinetic_energy": "S 92%", "motion": "bends SiS₄ groups"}, {"frequency_cm-1": 248, "symmetry": "Au (∥ b)", "relative_intensity": 19, "raman_active": false, "kinetic_energy": "S 92%", "motion": "bends SiS₄ groups"}, {"frequency_cm-1": 255, "symmetry": "Bg", "relative_intensity": null, "raman_active": true, "kinetic_energy": "S 84%, Si 15%", "motion": "bends SiS₄ groups"}, {"frequency_cm-1": 255, "symmetry": "Bu (⊥ b)", "relative_intensity": 43, "raman_active": false, "kinetic_energy": "S 84%, Si 15%", "motion": "bends SiS₄ groups"}, {"frequency_cm-1": 259, "symmetry": "Ag", "relative_intensity": null, "raman_active": true, "kinetic_energy": "S 86%", "motion": "bends SiS₄ groups"}, {"frequency_cm-1": 260, "symmetry": "Au (∥ b)", "relative_intensity": 2, "raman_active": false, "kinetic_energy": "S 87%", "motion": "bends SiS₄ groups"}, {"frequency_cm-1": 261, "symmetry": "Bu (⊥ b)", "relative_intensity": 10, "raman_active": false, "kinetic_energy": "S 91%", "motion": "bends SiS₄ groups"}, {"frequency_cm-1": 268, "symmetry": "Bg", "relative_intensity": null, "raman_active": true, "kinetic_energy": "S 94%", "motion": "bends SiS₄ groups"}, {"frequency_cm-1": 276, "symmetry": "Bu (⊥ b)", "relative_intensity": 7, "raman_active": false, "kinetic_energy": "S 92%", "motion": "bends SiS₄ groups"}, {"frequency_cm-1": 277, "symmetry": "Ag", "relative_intensity": null, "raman_active": true, "kinetic_energy": "S 92%", "motion": "bends SiS₄ groups"}, {"frequency_cm-1": 278, "symmetry": "Au (∥ b)", "relative_intensity": 3, "raman_active": false, "kinetic_energy": "S 91%", "motion": "bends SiS₄ groups"}, {"frequency_cm-1": 278, "symmetry": "Bg", "relative_intensity": null, "raman_active": true, "kinetic_energy": "S 92%", "motion": "bends SiS₄ groups"}, {"frequency_cm-1": 399, "symmetry": "Ag", "relative_intensity": null, "raman_active": true, "kinetic_energy": "S 99%", "motion": "stretches Si–S symmetrically"}, {"frequency_cm-1": 399, "symmetry": "Au (∥ b)", "relative_intensity": 0, "raman_active": false, "kinetic_energy": "S 99%", "motion": "stretches Si–S symmetrically"}, {"frequency_cm-1": 400, "symmetry": "Bu (⊥ b)", "relative_intensity": 3, "raman_active": false, "kinetic_energy": "S 100%", "motion": "stretches Si–S symmetrically"}, {"frequency_cm-1": 400, "symmetry": "Bg", "relative_intensity": null, "raman_active": true, "kinetic_energy": "S 100%", "motion": "stretches Si–S symmetrically"}, {"frequency_cm-1": 507, "symmetry": "Ag", "relative_intensity": null, "raman_active": true, "kinetic_energy": "Si 61%, S 38%", "motion": "stretches Si–S antisymmetrically"}, {"frequency_cm-1": 508, "symmetry": "Au (∥ b)", "relative_intensity": 19, "raman_active": false, "kinetic_energy": "Si 61%, S 38%", "motion": "stretches Si–S antisymmetrically"}, {"frequency_cm-1": 509, "symmetry": "Bu (⊥ b)", "relative_intensity": 21, "raman_active": false, "kinetic_energy": "Si 61%, S 39%", "motion": "stretches Si–S antisymmetrically"}, {"frequency_cm-1": 515, "symmetry": "Bg", "relative_intensity": null, "raman_active": true, "kinetic_energy": "Si 60%, S 39%", "motion": "stretches Si–S antisymmetrically"}, {"frequency_cm-1": 516, "symmetry": "Bu (⊥ b)", "relative_intensity": 23, "raman_active": false, "kinetic_energy": "Si 62%, S 37%", "motion": "stretches Si–S antisymmetrically"}, {"frequency_cm-1": 516, "symmetry": "Ag", "relative_intensity": null, "raman_active": true, "kinetic_energy": "Si 62%, S 38%", "motion": "stretches Si–S antisymmetrically"}, {"frequency_cm-1": 517, "symmetry": "Bg", "relative_intensity": null, "raman_active": true, "kinetic_energy": "Si 62%, S 38%", "motion": "stretches Si–S antisymmetrically"}, {"frequency_cm-1": 517, "symmetry": "Au (∥ b)", "relative_intensity": 59, "raman_active": false, "kinetic_energy": "Si 62%, S 38%", "motion": "stretches Si–S antisymmetrically"}, {"frequency_cm-1": 548, "symmetry": "Ag", "relative_intensity": null, "raman_active": true, "kinetic_energy": "Si 65%, S 34%", "motion": "stretches Si–S antisymmetrically"}, {"frequency_cm-1": 550, "symmetry": "Au (∥ b)", "relative_intensity": 7, "raman_active": false, "kinetic_energy": "Si 65%, S 34%", "motion": "stretches Si–S antisymmetrically"}, {"frequency_cm-1": 553, "symmetry": "Bg", "relative_intensity": null, "raman_active": true, "kinetic_energy": "Si 65%, S 34%", "motion": "stretches Si–S antisymmetrically"}, {"frequency_cm-1": 554, "symmetry": "Bu (⊥ b)", "relative_intensity": 100, "raman_active": false, "kinetic_energy": "Si 66%, S 34%", "motion": "stretches Si–S antisymmetrically"}]}, "ground_state": {"method": "r²SCAN+rVV10", "program": "dft", "energy_above_hull_meV_per_atom": 0, "magnetic_order": "none"}, "notes_on_the_results": {"notes": ["The Born charges, as means over directions and each element's atoms, are 1.41 for Rb, 4.53 for Bi, 2.27 for Si and −2.05 for S. A line's dipole needn't follow from the mean Born charges, since their principal values run from 1.17 to 1.88 for Rb, from 2.60 to 5.89 for Bi, from 0.69 to 3.62 for Si and from −3.77 to −0.87 for S."]}, "run_times": {"this_property": ["r²SCAN+rVV10 finite-difference Γ-point phonons with their ground state (28 atoms, 24 k-points): 9.2 min on 16 vCPUs (Intel Xeon).", "r²SCAN DFPT permittivity and Born charges with their ground state (28 atoms, 24 k-points, further k-points of its own for the field's response): 31 s on 16 vCPUs (AMD EPYC).", "Together these used 2.6 vCPU-hours."]}}